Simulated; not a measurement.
{"formula": "Li2CdGeO4", "space_group": "Pmn2_1", "property": "relaxed structure and formation energy", "method": {"name": "r²SCAN", "program": "dft", "known_error": "On oxides and halides in our tests, it missed measured formation enthalpies by 0.07 eV per atom and volumes by 1% on average. Its competing phases and elements may have used any of our builds. Put on one zero, their energies agreed within 0.13 meV per atom in nine of ten, but about one magnetic run in fifty ended in another state."}, "notes": ["The hull is built from a list of measured and predicted phases of these elements, in the same method. Most of those were relaxed by a learned potential and then loosely by DFT, which in a few left the potential's cell as it was.", "A label such as O1 counts that element's sites, in the structure's order.", "The formation energy is relative to bcc Li, hcp Cd, diamond Ge and O₂ molecules.", "Our list of phases has no other structure of this formula, so none was compared.", "The gap in r²SCAN is typically 20 to 30% too narrow, by our tests."], "structure": {"cell": {"a": 6.656, "b": 5.436, "c": 5.13}, "sites": [["Li", "4b", 0.25, 0.1705, 0], ["Cd", "2a", 0, 0.6834, 0.0039], ["Ge", "2a", 0, 0.3143, 0.4935], ["O", "2a", 0, 0.2957, 0.1507], ["O", "2a", 0, 0.6315, 0.5733], ["O", "4b", 0.2124, 0.1649, 0.6222]], "relaxed_in": "r²SCAN", "before_relaxation": {"source": "a measured one from the Crystallography Open Database", "space_group": "Pmn2_1", "cell": {"a": 6.64, "b": 5.47, "c": 5.13}, "sites": [["Li", "4b", 0.241, 0.167, 0], ["Cd", "2a", 0, 0.679, 0.01], ["Ge", "2a", 0, 0.313, 0.509], ["O", "2a", 0, 0.306, 0.13], ["O", "2a", 0, 0.66, 0.569], ["O", "4b", 0.214, 0.16, 0.617]]}}, "values": {"formation_energy_eV_per_atom": -1.937, "energy_above_hull_meV_per_atom": 0, "cohesive_energy_eV_per_atom": 4.37, "band_gap_eV": 3.09, "gap_is_direct": false, "least_direct_gap_eV": 3.25, "density_g_per_cm3": 4.7, "volume_Å3_per_atom": 11.6, "magnetic_order": "none", "dimensions_of_bonding": 3, "is_polar": true, "nearest_neighbours_Å": {"Ge–O": 1.76, "Li–O": 1.94, "Cd–O": 2.17}, "neighbours": {"Li": "4 O at 1.94 to 2.02 Å [LiO₄ tetrahedron, angles 107 to 116°]", "Cd": "5 O (4 at 2.17 to 2.24 and 1 at 2.93 Å) [1 more O at 3.41 Å]", "Ge": "4 O (3 at 1.76 and 1 at 1.77 Å) [GeO₄ tetrahedron]", "O1": "1 Ge at 1.76 Å, 2 Li at 1.96 Å and 1 Cd at 2.24 Å", "O2": "1 Ge at 1.77 Å, 2 Li at 2.02 Å and 2 Cd at 2.23 and 2.93 Å", "O3": "1 Ge at 1.76 Å, 2 Li at 1.94 and 1.95 Å and 1 Cd at 2.17 Å"}, "shortest_distances_of_other_pairs_Å": {"Li–Ge": 3.12, "Li–Cd": 3.13, "Li–Li": 3.16, "Cd–Ge": 3.21}, "lowest_mixture_of_other_formulas": [{"formula": "Li2GeO3", "space_group": "C2/c", "share_of_atoms": 0.75, "formation_energy_eV_per_atom": -2.133, "structure_is_by_analogy": true}, {"formula": "CdO", "space_group": "Fm-3m", "share_of_atoms": 0.25, "formation_energy_eV_per_atom": -1.257, "structure_is_from": "the Materials Project"}], "energy_above_that_mixture_meV_per_atom": -23}, "measured": ["Measured at an unlisted temperature: a = 6.640 Å, b = 5.470 Å and c = 5.130 Å (Doklady Akademii Nauk SSSR 200, 329, 1971; COD 1530192). The relaxed volume is 0.4% smaller. In the measured cell, the relaxed fractional coordinates put every atom within 0.16 Å of its measured place. One Ge atom's 4 nearest O in the measured crystal lie at a mean of 1.84 Å, and in the relaxed one the same atoms lie at a mean of 1.76 Å. Either the calculation or the measurement may be at fault, since published coordinates are often much less sure than the cell.", "Measured: volume 11.65 Å³/atom (diffraction)."], "notes_on_the_results": {"notes": ["DFT reaches this structure both by itself and after a learned potential has taken the relaxation's first steps. No distortion of lower symmetry was looked for, except any that an order of spins or orbitals brings, so the crystal may be unstable against one.", "Through its 4 O, Li shares an edge with 1 Cd, and corners with 4 Li (Li–O–Li 109 to 116°), 3 Cd and 4 Ge. Through its 5 O, Cd shares edges with 2 Li and 1 Ge, and corners with 6 Li, 2 Cd (Cd–O–Cd 167°) and 3 Ge. Through its 4 O, Ge shares an edge with 1 Cd, and corners with 8 Li and 3 Cd.", "The Li₂GeO₃ in the mixture lies 5 meV per atom below a measured form, which is in space group Cmc2_1 (COD 8103600).", "The relaxed crystal is itself among the listed phases, one from the Materials Project, and the Materials Project or the COD lists a sample in its space group.", "No moments survive from a start with parallel spins.", "The band gap is indirect, from the zone-boundary point k = (0.5, 0, 0.5) to Γ. The least direct gap lies at Γ. Here k is in the reciprocal axes of the conventional cell."]}, "run_times": {"relaxation_and_ground_state": ["r²SCAN single point, 3 runs (16 atoms): from 17 s (54 k-points, spin-polarised) to 22 s (200 k-points) on 4 vCPUs (AMD EPYC), summing to 59 s.", "r²SCAN relaxation, 2 runs (16 atoms, 5 steps): 14 s (36 k-points) and 16 s (54 k-points) on 4 vCPUs (AMD EPYC).", "r²SCAN single point with band energies, 2 runs (16 atoms, 54 k-points): 12 s (bands at 13 k-points) and 18 s (bands at 64 k-points) on 4 vCPUs (AMD EPYC).", "Together these used 7.9 vCPU-minutes."]}}